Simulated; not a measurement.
{"subject": "Diffusion of Y along the coincidence interface of Mo(001) with TiN(001)", "series": ["Solutes and the host's own atoms diffusing along the coincidence interface of Mo(001) with TiN(001), in which the moving element changes", "Diffusion of Y along interfaces of Mo (bcc), in which the liner or cap changes"], "method": "Plane-wave PAW r²SCAN, at a cutoff of 510 eV, with no spin–orbit coupling, zero-point energy, tunnelling or entropy. The periodic cell has 146 sites and one defect, 8.9 Å from its images. Its size is fixed, as are the atoms at its second interface, 15.0 Å away through the Mo and 8.6 Å on the other side. The perfect crystal's cell has 128 sites, and meshes that are about as dense. A learned potential proposed the defect's forms and the hops between them, some of several atoms at once, from 4.5 Å into the Mo, where heights are negative, to 1.0 Å beyond the interface. The guest wasn't tried on the sites of the TiN or inside that, where it may lie lower. An optimiser of ours then relaxed on r²SCAN's forces the forms that might be lowest, and the forms and saddles of the lowest routes, aiming at 0.03 eV/Å, on 5 k-points and with a Gaussian smearing of 0.25 eV. Those runs had no spin. It passed by those of the host's hops that the potential, corrected by the case's DFT results, put about 0.3 eV or more under their route's top. For some lesser hop it found only a path that stays under the route's top, and no saddle. Hops in which atoms pass from site to site in a ring round the cell were left out. Each relaxed hop was traced from end to end, in steps that move no atom by more than about 1 Å, so a short one may have no points but its ends and its top. No frequencies were calculated. Each energy is a single point on 33 k-points, with a search for lower electronic states, extrapolated from a smearing of 0.15 eV. There the program solves a few k-points and interpolates to the rest, and the search's trials take a coarser mesh. The other methods are such single points on r²SCAN's deciding structures, on 33 k-points, scaled to their own volume of Mo: PBEsol (480 eV, lengths × 0.9932) and RPBE (480 eV, lengths × 1.008). Lengths, charges and moments are r²SCAN's. A route is a chain of hops that carries Y on without end, at least partly along the named direction, and its migration barrier is its highest point over that defect's lowest form. A guest and its vacancy or extra atom travel together, within about half the cell's width, so routes on which they part are left out. Each activation energy counts from the lowest state in its own cell, so where the interface binds the mover it can have a higher one than the crystal and still carry more. An activation energy adds the cost of forming that defect from the lowest state of Y in the same cell, with the host's atoms taken from or given to the perfect crystal.", "known_errors": "In random cases without a gap, a second search, twice as hard and on another potential, changed the easiest direction's value by 0.03 eV on average (2% of the mean value), and by over 0.1 eV in 4 of 32, and the other direction's by 0.02 eV on average (1% of the mean value), and by over 0.1 eV in 3 of 32. In tests, mostly of metals' grain boundaries, a new search in a cell of about twice the area changed the easiest direction's value by 0.15 eV on average (8% of the mean value), and by over 0.1 eV in 7 of 12, and the other direction's by 0.13 eV on average (6% of the mean value), and by over 0.1 eV in 3 of 11. One ordered boundary or interface at 0 K isn't a real one, which is more disordered and has many routes.", "lab_check": "This sort missed its lab check, of activation energies along wires' interfaces. Differences between liners or caps were off by 0.39 eV, or 128% of their measured size. Real liners and caps are often amorphous, and ours are crystals.", "clean_interface": {"method": "r²SCAN", "surface_cells_of_wire_and_partner": [8, 9], "angle_between_their_shortest_lattice_vectors_deg": 45.0, "wire_strain_percent": 0, "partner_principal_strains_percent": [-0.7, -0.7], "wire_thickness_A": 15.0, "partner_thickness_A": 8.7, "wire_atoms_in_a_full_layer": 8, "wire_atoms_added_at_the_interface": 2, "wires_outer_layers": [{"atoms": 10, "spacing_from_the_partners_first_layer_A": 2.23}], "pairs_across_the_interface": {"Mo-N": {"shortest_A": 2.03, "within_2.7_A": {"pairs_per_nm2": 11.3, "mean_A": 2.19}}, "Mo-Ti": {"shortest_A": 2.56, "within_3.77_A": {"pairs_per_nm2": 46.6, "mean_A": 3.04}}}, "work_of_separation_J_m2": 2.38, "parted_face": "The faces keep the interface's own arrangement or number of atoms, so they aren't both perfect.", "work_of_adhesion_against_a_perfect_face_J_m2": 2.26, "work_of_parting_one_layer_within_the_wire_J_m2": 4.89, "found_by": "learned potentials' searches over translations and the number of the wire's atoms, with the lowest forms relaxed in r²SCAN. The orientation and termination were chosen, and the interface was kept sharp."}, "in_the_perfect_crystal": [{"defect": "Y on a site", "searched": {"PET-MAD": {"starts": 5, "forms": 1}, "r²SCAN": {"forms": 1}}, "forms": [{"form": "A", "Y": {"neighbours_A": {"Mo": [2.81, 2.81, 2.81, 2.81, 2.81, 2.81, 2.81, 2.81, 3.18, 3.19, 3.19, 3.19, 3.19, 3.19]}, "next_atom_beyond_those_A": 4.47, "Voronoi_volume_A3": 16.9, "from_the_nearest_Mo_site_A": 0.0, "Bader_charge_e": 1.23}, "over_the_lowest_form_eV": {"r²SCAN": 0.0}}], "lowest_form_over_the_lowest_state_of_Y_here_eV": {"r²SCAN": 0.0, "PBEsol": 0.0, "RPBE": 0.0}}, {"defect": "Y in place of Mo, with one Mo vacancy", "searched": {"PET-MAD": {"starts": 25, "forms": 6, "paths": 13}, "r²SCAN": {"forms": 2, "paths": 2}}, "forms": [{"form": "A", "Y": {"neighbours_A": {"Mo": [2.77, 2.77, 2.77, 2.96, 2.96, 2.96, 3.02, 3.02, 3.02, 3.17, 3.4, 3.4, 3.4]}, "next_atom_beyond_those_A": 4.04, "Voronoi_volume_A3": 19.9, "from_the_nearest_Mo_site_A": 0.46, "Bader_charge_e": 1.33}, "emptiest_Mo_site_before_it_was_emptied": {"neighbours_A": {"Mo": [2.73, 2.73, 2.73, 2.73, 2.73, 2.73, 2.73, 2.73, 3.15, 3.15, 3.15, 3.15, 3.15, 3.15]}, "next_atom_beyond_those_A": 4.46, "Voronoi_volume_A3": 15.6}, "nearest_atom_to_that_site_now_A": 2.27, "Y_to_that_A": 2.27, "over_the_lowest_form_eV": {"r²SCAN": 0.0}}, {"form": "B", "Y": {"neighbours_A": {"Mo": [2.81, 2.81, 2.81, 2.81, 2.81, 2.82, 2.83, 2.83, 3.17, 3.17, 3.18, 3.18, 3.2, 3.2]}, "next_atom_beyond_those_A": 4.45, "Voronoi_volume_A3": 16.9, "from_the_nearest_Mo_site_A": 0.02, "Bader_charge_e": 1.24}, "emptiest_Mo_site_before_it_was_emptied": {"neighbours_A": {"Mo": [2.73, 2.73, 2.73, 2.73, 2.73, 2.73, 2.73, 2.73, 3.15, 3.15, 3.15, 3.15, 3.15, 3.15]}, "next_atom_beyond_those_A": 4.46, "Voronoi_volume_A3": 15.6}, "nearest_atom_to_that_site_now_A": 2.66, "Y_to_that_A": 4.43, "over_the_lowest_form_eV": {"r²SCAN": 0.68}}], "lowest_form_over_the_lowest_state_of_Y_here_eV": {"r²SCAN": 2.39, "PBEsol": 2.39, "RPBE": 2.14}, "main_hops": [{"hop": 1, "between_forms": ["A", "A"], "atoms_that_move_A": [["Y", 1.81]], "Y_at_the_top": {"neighbours_A": {"Mo": [2.79, 2.79, 2.79, 2.79, 2.79, 2.79]}, "next_atom_beyond_those_A": 3.4, "Voronoi_volume_A3": 21.0, "Bader_charge_e": 1.33}, "top_over_its_two_ends_eV": {"r²SCAN": [0.29, 0.29]}, "top_over_the_lowest_form_eV": {"r²SCAN": 0.29}}, {"hop": 2, "between_forms": ["A", "B"], "atoms_that_move_A": [["Mo", 2.63]], "Mo_at_the_top": {"neighbours_A": {"Mo": [2.6, 2.7, 2.7, 2.72, 2.72, 2.81, 3.12, 3.13], "Y": [3.1]}, "next_atom_beyond_those_A": 3.62, "Voronoi_volume_A3": 19.3, "Bader_charge_e": 0.01}, "top_over_its_two_ends_eV": {"r²SCAN": [1.74, 1.06]}, "top_over_the_lowest_form_eV": {"r²SCAN": 1.74}}], "lowest_route_in_any_direction": {"hops_in_a_repeat": 7, "repeat_A": 2.74, "highest_hop": 2, "migration_barrier_eV": {"r²SCAN": 1.74, "PBEsol": 1.61, "RPBE": 1.56}}}, {"defect": "Y as an interstitial, or on a site beside an interstitial Mo atom", "not_calculated": "The learned potential put this defect's forms, and any routes that it found, over 1 eV above another's."}], "at_the_interface": [{"defect": "Y on a site", "searched": {"PET-MAD": {"starts": 29, "forms": 14}, "r²SCAN": {"forms": 2}}, "forms": [{"form": "A", "Y": {"height_A": -1.21, "neighbours_A": {"N": [2.39]}, "next_atom_beyond_those_A": 2.94, "Voronoi_volume_A3": 19.2, "from_the_nearest_Mo_site_A": 0.07, "Bader_charge_e": 1.53}, "over_the_lowest_form_eV": {"r²SCAN": 0.0}}], "lowest_form_over_the_lowest_state_of_Y_here_eV": {"r²SCAN": 0.0, "PBEsol": 0.0, "RPBE": 0.0}}, {"defect": "Y in place of Mo, with one Mo vacancy", "searched": {"PET-MAD": {"starts": 197, "forms": 161, "paths": 272}, "r²SCAN": {"forms": 31, "paths": 7, "further_tops_looked_at": 16}}, "forms": [{"form": "A", "Y": {"height_A": -1.21, "neighbours_A": {"N": [2.38]}, "next_atom_beyond_those_A": 2.94, "Voronoi_volume_A3": 19.2, "from_the_nearest_Mo_site_A": 0.07, "Bader_charge_e": 1.52}, "emptiest_Mo_site_before_it_was_emptied": {"height_A": -1.83, "neighbours_A": {"Ti": [2.56], "Mo": [2.6, 2.61, 2.61, 2.61, 2.74, 2.86, 2.86, 2.86, 2.86]}, "next_atom_beyond_those_A": 3.54, "Voronoi_volume_A3": 15.3}, "nearest_atom_to_that_site_now_A": 2.46, "Y_to_that_A": 6.32, "over_the_lowest_form_eV": {"r²SCAN": 0.0}}, {"form": "B", "Y": {"height_A": -1.07, "neighbours_A": {"N": [2.63, 2.65], "Ti": [2.82, 2.83], "Mo": [2.97, 2.98, 2.98, 2.99, 3.18, 3.19, 3.19, 3.19, 3.42]}, "next_atom_beyond_those_A": 3.91, "Voronoi_volume_A3": 18.8, "from_the_nearest_Mo_site_A": 1.31, "Bader_charge_e": 1.35}, "emptiest_Mo_site_before_it_was_emptied": {"height_A": -0.82, "neighbours_A": {"N": [2.04]}, "next_atom_beyond_those_A": 2.52, "Voronoi_volume_A3": 15.1}, "nearest_atom_to_that_site_now_A": 1.33, "Y_to_that_A": 1.33, "over_the_lowest_form_eV": {"r²SCAN": 1.07}}, {"form": "C", "Y": {"height_A": -1.11, "neighbours_A": {"N": [2.31], "Mo": [2.56, 2.74]}, "next_atom_beyond_those_A": 3.03, "Voronoi_volume_A3": 18.8, "from_the_nearest_Mo_site_A": 0.31, "Bader_charge_e": 1.28}, "emptiest_Mo_site_before_it_was_emptied": {"height_A": -1.83, "neighbours_A": {"Ti": [2.56], "Mo": [2.6, 2.61, 2.61, 2.61, 2.74, 2.86, 2.86, 2.86, 2.86]}, "next_atom_beyond_those_A": 3.54, "Voronoi_volume_A3": 15.3}, "nearest_atom_to_that_site_now_A": 2.4, "Y_to_that_A": 4.67, "over_the_lowest_form_eV": {"r²SCAN": 2.34}}], "lowest_form_over_the_lowest_state_of_Y_here_eV": {"r²SCAN": 0.2, "PBEsol": 0.26, "RPBE": 0.17}, "main_hops": [{"hop": 1, "between_forms": ["one that isn't listed", "C"], "atoms_that_move_A": [["Mo", 2.57], ["Y", 2.39], ["Mo", 1.32]], "Y_at_the_top": {"height_A": -1.12, "neighbours_A": {"N": [2.33], "Mo": [2.53]}, "next_atom_beyond_those_A": 2.9, "Voronoi_volume_A3": 19.8, "Bader_charge_e": 1.34}, "top_over_the_lowest_form_eV": {"r²SCAN": 2.71}}, {"hop": 2, "between_forms": ["B", "C"], "atoms_that_move_A": [["Mo", 2.68], ["Mo", 2.57], ["Y", 1.19]], "Y_at_the_top": {"height_A": -1.11, "neighbours_A": {"N": [2.48, 2.77], "Mo": [2.76, 2.9, 2.95, 3.05, 3.07, 3.07], "Ti": [2.81, 2.91]}, "next_atom_beyond_those_A": 3.3, "Voronoi_volume_A3": 18.4, "Bader_charge_e": 1.36}, "top_over_its_two_ends_eV": {"r²SCAN": [1.73, 0.46]}, "top_over_the_lowest_form_eV": {"r²SCAN": 2.8}}], "lowest_route_along_[010]": {"hops_in_a_repeat": 14, "repeat_A": {"[010]": 6.3, "[-100]": 6.3}, "highest_hop": 2, "migration_barrier_eV": {"r²SCAN": 2.8, "PBEsol": 2.68, "RPBE": 2.67}}, "lowest_route_along_[-100]": {"hops_in_a_repeat": 14, "repeat_A": {"[010]": 6.3, "[-100]": 6.3}, "highest_hop": 2, "migration_barrier_eV": {"r²SCAN": 2.8, "PBEsol": 2.68, "RPBE": 2.67}}}, {"defect": "Y as an interstitial, or on a site beside an interstitial Mo atom", "not_calculated": "The learned potential put this defect's forms, and any routes that it found, over 1 eV above another's."}], "result": {"in the perfect crystal": {"carried_in_r²SCAN_by": "Y in place of Mo, with one Mo vacancy", "activation_energy_eV": {"r²SCAN": 4.13, "PBEsol": 3.99, "RPBE": 3.71}}, "along [010]": {"carried_in_r²SCAN_by": "Y in place of Mo, with one Mo vacancy", "activation_energy_eV": {"r²SCAN": 3.0, "PBEsol": 2.94, "RPBE": 2.83}}, "along [-100]": {"carried_in_r²SCAN_by": "Y in place of Mo, with one Mo vacancy", "activation_energy_eV": {"r²SCAN": 3.0, "PBEsol": 2.94, "RPBE": 2.83}}, "segregation_energy_eV_negative_if_bound": {"r²SCAN": -2.63, "PBEsol": -2.47, "RPBE": -2.45}, "easiest_top_over_the_lowest_state_in_the_perfect_crystal_eV": {"r²SCAN": 0.36, "PBEsol": 0.47, "RPBE": 0.38}, "easiest_direction_less_the_perfect_crystal_eV": {"r²SCAN": -1.13, "PBEsol": -1.05, "RPBE": -0.87}, "agreement": "The methods agree on the sign. In r²SCAN, PBEsol and RPBE the activation energy is lower along the interface. They span 0.26 eV, or 23% of the largest.", "with_the_segregation_energy_counted": {"about": "That difference plus the segregation energy is the change in the activation energy of the flux of Y, while it's dilute and in equilibrium with the perfect crystal. A strongly bound one soon fills its sites, and then gains less.", "easiest_direction_less_the_perfect_crystal_eV": {"r²SCAN": -3.76, "PBEsol": -3.53, "RPBE": -3.33}, "agreement": "The methods agree on the sign. In r²SCAN, PBEsol and RPBE that flux has a lower activation energy along the interface. They span 0.43 eV, or 11% of the largest."}, "log10_rates": {"about": "The common logarithm of (kT/h) exp(−E/kT), per second, with that activation energy as E. The prefactor is assumed, and entropies and correlation are left out, so it may be off by a few powers of ten.", "at_100_C": {"easiest direction": {"r²SCAN": -27.6, "PBEsol": -26.8, "RPBE": -25.3, "spread": 2.3}, "perfect crystal": {"r²SCAN": -42.9, "PBEsol": -41.0, "RPBE": -37.2, "spread": 5.7}}, "at_400_C": {"easiest direction": {"r²SCAN": -9.3, "PBEsol": -8.9, "RPBE": -8.0, "spread": 1.3}, "perfect crystal": {"r²SCAN": -17.8, "PBEsol": -16.7, "RPBE": -14.6, "spread": 3.2}}}}, "structures": {"of": "Y in place of Mo, with one Mo vacancy, at the interface, relaxed in r²SCAN", "cell_A": [[6.3013, 6.3013, 0.0], [-6.3013, 6.3013, 0.0], [-0.3913, -0.3913, 23.6406]], "interface_at_z_A": 11.82, "symbols": "Ti N Ti N Ti N Ti N Ti N Ti N Ti N Ti N Ti N Mo Mo Mo Mo Mo Mo Mo Mo Ti N Ti N Ti N Ti N Ti N Ti N Ti N Ti N Ti N Ti N Ti N Ti N Ti N Ti N Ti N Ti N Ti N Ti N Ti N Ti N Ti N Ti N Ti N Ti N Ti N Ti N Ti N Mo Mo Mo Mo Mo Mo Mo Mo Mo Mo Mo Mo Mo Mo Mo Mo Mo Mo Mo Mo Mo Mo Mo Mo Mo Mo Mo Mo Mo Mo Mo Mo Mo Mo Mo Mo Mo Mo Mo Mo Mo Mo Mo Mo Mo Mo Mo Mo Mo Mo Mo Mo Mo Mo Mo Mo Mo Mo Mo Mo Mo Mo Mo Mo Y", "lowest_form_A": [[6.43, -4.07, 19.22], [6.33, -6.25, 19.46], [2.11, 0.07, 19.35], [2.19, -2.01, 19.34], [4.27, -2.09, 19.35], [4.25, -4.17, 19.46], [10.57, 0.07, 19.35], [10.54, -2.02, 19.36], [6.41, 4.2, 19.25], [6.34, 2.15, 19.35], [8.4, 2.21, 19.25], [8.48, 0.04, 19.36], [8.42, -2.08, 19.26], [2.19, 2.15, 19.35], [4.27, 2.18, 19.27], [4.27, 0.07, 19.15], [6.38, 0.07, 19.27], [6.35, -2.0, 19.35], [5.86, 5.15, 21.56], [5.78, -4.72, 21.58], [9.35, 1.66, 21.56], [2.71, -1.48, 21.5], [2.71, 1.81, 21.5], [9.28, -1.22, 21.51], [6.01, -1.49, 21.5], [6.02, 1.83, 21.51], [6.36, 2.16, 12.86], [4.24, 2.16, 12.75], [4.32, 4.2, 12.98], [8.47, -2.03, 13.02], [8.39, 0.12, 12.98], [6.36, 0.04, 12.76], [4.32, 0.12, 12.97], [2.17, 0.05, 13.02], [8.42, -4.14, 13.02], [6.35, -4.15, 12.99], [6.36, -2.08, 13.02], [4.25, -2.03, 13.02], [2.09, -2.11, 12.99], [6.36, 4.28, 12.77], [6.36, -6.21, 13.02], [10.55, 0.05, 13.03], [4.29, -4.14, 13.02], [8.48, 2.16, 12.77], [4.27, 2.16, 15.03], [2.17, 2.16, 15.09], [8.46, -2.04, 15.06], [6.36, -2.03, 15.09], [6.36, 0.07, 15.03], [4.26, 0.06, 15.04], [2.16, 0.05, 15.04], [0.06, 0.05, 15.1], [6.36, -4.14, 15.13], [4.25, -4.14, 15.1], [4.25, -2.04, 15.04], [2.16, -2.04, 15.07], [6.36, 4.25, 15.05], [10.56, -2.04, 15.07], [10.56, 0.06, 15.06], [8.46, 0.06, 15.07], [8.45, 2.16, 15.05], [6.36, 2.16, 14.97], [2.18, 2.14, 17.2], [6.36, -4.14, 17.2], [6.34, -2.02, 17.2], [4.26, -2.05, 17.21], [4.25, 0.05, 17.19], [2.15, 0.06, 17.21], [6.34, -6.25, 17.25], [10.56, 0.06, 17.23], [4.25, -4.16, 17.25], [8.46, 2.16, 17.17], [2.17, -2.02, 17.19], [6.36, 4.26, 17.17], [10.56, -2.01, 17.21], [8.46, -2.04, 17.18], [8.49, 0.06, 17.21], [6.36, 0.06, 17.17], [6.35, 2.15, 17.16], [4.26, 2.17, 17.17], [4.39, -2.93, 23.02], [7.54, -2.96, 22.99], [1.26, 0.19, 23.02], [4.39, 0.19, 22.94], [7.52, 0.2, 22.99], [10.68, 0.19, 23.17], [4.39, 3.32, 22.99], [7.53, 3.33, 23.0], [6.36, -0.98, 0.97], [9.5, -1.0, 0.99], [3.22, 2.16, 0.97], [6.35, 2.15, 0.98], [9.49, 2.17, 0.99], [6.37, -4.13, 0.99], [6.36, 5.29, 0.99], [3.21, -0.99, 0.98], [7.92, 0.58, 2.52], [11.08, 0.58, 2.57], [4.78, 3.72, 2.53], [7.93, 3.73, 2.53], [4.78, -2.56, 2.52], [7.93, -2.57, 2.51], [1.64, 0.58, 2.52], [4.78, 0.58, 2.51], [6.36, 5.3, 4.13], [3.21, -0.99, 4.16], [9.5, 2.16, 4.13], [6.36, -4.14, 4.11], [3.21, 2.16, 4.12], [6.36, 2.16, 4.16], [6.36, -0.98, 4.12], [9.51, -1.0, 4.16], [1.63, 0.58, 5.65], [4.79, 0.59, 5.7], [4.78, -2.56, 5.65], [7.94, -2.56, 5.65], [4.79, 3.73, 5.7], [7.93, 3.73, 5.71], [7.93, 0.59, 5.7], [11.08, 0.57, 5.67], [3.26, 2.16, 7.28], [6.36, 2.16, 7.33], [6.36, -0.94, 7.28], [9.51, -0.99, 7.33], [6.36, 5.26, 7.28], [3.21, -0.99, 7.33], [9.45, 2.16, 7.28], [6.36, -4.14, 7.2], [4.78, 3.74, 8.92], [7.93, 3.73, 8.92], [7.93, 0.58, 8.92], [11.1, 0.6, 8.65], [1.61, 0.61, 8.65], [4.78, 0.58, 8.92], [4.81, -2.59, 8.65], [7.91, -2.59, 8.65], [6.36, 4.94, 10.61], [4.11, -1.9, 10.99], [9.14, 2.16, 10.61], [3.57, 2.16, 10.6], [6.36, -0.62, 10.6], [10.41, -0.09, 11.0], [2.3, -0.09, 10.99], [8.6, -1.89, 10.99], [6.36, -4.14, 10.61]], "top_of_the_easiest_route_A": [[6.43, -4.07, 19.22], [6.33, -6.25, 19.46], [2.11, 0.07, 19.35], [2.19, -2.01, 19.34], [4.27, -2.09, 19.35], [4.25, -4.17, 19.46], [10.57, 0.07, 19.35], [10.54, -2.02, 19.36], [6.41, 4.2, 19.25], [6.34, 2.15, 19.35], [8.4, 2.21, 19.25], [8.48, 0.04, 19.36], [8.42, -2.08, 19.26], [2.19, 2.15, 19.35], [4.27, 2.18, 19.27], [4.27, 0.07, 19.15], [6.38, 0.07, 19.27], [6.35, -2.0, 19.35], [5.86, 5.15, 21.56], [5.78, -4.72, 21.58], [9.35, 1.66, 21.56], [2.71, -1.48, 21.5], [2.71, 1.81, 21.5], [9.28, -1.22, 21.51], [6.01, -1.49, 21.5], [6.02, 1.83, 21.51], [6.25, 2.18, 12.9], [6.31, 0.05, 12.86], [8.38, 0.15, 13.05], [8.48, -1.97, 12.98], [4.29, 4.23, 13.08], [4.21, 2.18, 12.8], [4.28, 0.08, 12.97], [4.22, -2.02, 13.01], [6.39, -2.04, 12.94], [6.36, -4.08, 12.89], [8.44, -4.06, 12.95], [2.11, 0.09, 13.01], [2.03, -2.06, 13.01], [8.37, 2.2, 13.03], [4.2, -4.05, 13.01], [10.47, 0.12, 12.74], [6.25, -6.14, 12.9], [6.29, 4.33, 12.85], [6.33, 0.07, 15.05], [6.34, -2.01, 15.05], [8.44, -2.01, 15.08], [2.14, 2.19, 15.05], [4.23, 2.17, 15.03], [4.23, 0.08, 15.04], [4.23, -2.02, 15.04], [4.23, -4.12, 15.1], [6.35, -4.12, 15.08], [0.02, 0.09, 15.05], [2.11, 0.09, 15.03], [2.13, -2.01, 15.09], [8.4, 2.2, 15.09], [8.43, 0.1, 15.08], [10.53, 0.1, 15.06], [10.54, -2.01, 15.08], [6.34, 4.3, 15.07], [6.32, 2.18, 15.04], [6.33, -2.01, 17.2], [6.34, -4.13, 17.18], [2.16, 2.15, 17.19], [2.13, 0.07, 17.2], [4.23, 0.06, 17.2], [4.24, -2.04, 17.2], [4.25, -4.15, 17.24], [10.55, 0.08, 17.22], [6.32, -6.22, 17.24], [6.34, 4.28, 17.18], [2.16, -2.0, 17.21], [8.44, 2.18, 17.19], [8.48, 0.07, 17.2], [8.45, -2.03, 17.19], [10.55, -2.0, 17.18], [4.24, 2.18, 17.18], [6.33, 2.16, 17.19], [6.35, 0.07, 17.18], [1.28, 0.17, 23.03], [7.56, -2.98, 22.99], [4.41, -2.96, 23.03], [4.41, 0.17, 22.95], [4.42, 3.3, 22.98], [10.7, 0.16, 23.18], [7.54, 0.17, 22.99], [7.56, 3.31, 23.0], [3.26, 2.11, 0.97], [9.54, -1.05, 0.98], [6.39, -1.02, 0.98], [6.39, 2.11, 0.98], [6.4, 5.25, 0.99], [6.41, -4.17, 1.0], [9.53, 2.13, 1.0], [3.25, -1.03, 0.98], [4.83, 3.67, 2.52], [11.14, 0.52, 2.58], [7.98, 0.52, 2.53], [7.98, 3.67, 2.54], [1.69, 0.52, 2.53], [7.99, -2.62, 2.52], [4.83, -2.62, 2.54], [4.84, 0.52, 2.51], [9.58, 2.08, 4.15], [3.28, -1.07, 4.14], [6.43, 5.22, 4.13], [6.43, -4.22, 4.13], [6.43, -1.06, 4.14], [6.43, 2.08, 4.15], [3.28, 2.08, 4.13], [9.58, -1.07, 4.14], [4.86, -2.66, 5.7], [4.86, 0.48, 5.71], [1.72, 0.48, 5.67], [8.02, -2.65, 5.67], [8.02, 0.49, 5.68], [8.03, 3.64, 5.7], [4.87, 3.63, 5.68], [11.15, 0.48, 5.69], [6.45, -1.08, 7.29], [6.48, 2.02, 7.3], [3.35, 2.07, 7.28], [9.6, -1.13, 7.29], [9.63, 2.03, 7.3], [3.32, -1.1, 7.3], [6.47, 5.13, 7.24], [6.48, -4.23, 7.22], [7.98, 0.54, 8.83], [8.15, 3.72, 8.91], [4.95, 3.53, 8.86], [11.34, 0.32, 8.73], [5.01, -2.79, 8.77], [4.8, 0.42, 8.93], [1.62, 0.6, 8.72], [10.39, 1.34, 10.67], [2.28, -0.09, 11.01], [6.42, 4.78, 10.58], [6.64, -4.07, 10.58], [6.33, -0.5, 10.64], [8.08, 2.2, 10.92], [3.75, 2.02, 10.61], [4.02, -2.02, 10.96], [7.96, -2.75, 8.74], [9.28, -1.33, 10.71]]}, "run_times": ["search for forms and paths on the learned potential PET-MAD, 22 runs (127 to 146 atoms): 2 to 2,747 s each on 8 vCPUs (AMD EPYC, AMD EPYC 9755, Intel Xeon).", "search for forms and paths on the learned potential PET-MAD, 3 runs (145 to 147 atoms): 20 to 6,627 s each on 16 vCPUs (AMD EPYC, AMD EPYC 9755).", "force constants on the learned potential PET-MAD, from which DFT's optimiser starts, 14 runs (145 to 146 atoms): 37 to 355 s each on 8 vCPUs (AMD EPYC, AMD EPYC 9755, Intel Xeon).", "r²SCAN relaxations of forms, paths and saddles in the DFT code, 18 runs (145 to 146 atoms): 21 to 555 s each on one H100.", "r²SCAN single point, with a search for lower electronic states, in the DFT code, 11 runs (127 to 146 atoms): 38 to 60 s each on one H100.", "PBEsol stresses of the perfect crystal, for its lattice, in the DFT code (1 atoms): 5 s on 16 vCPUs (AMD EPYC).", "PBEsol single point, with a search for lower electronic states, in the DFT code, 6 runs (127 to 146 atoms): 25 to 42 s each on one H100.", "RPBE stresses of the perfect crystal, for its lattice, in the DFT code (1 atoms): 4 s on 16 vCPUs (AMD EPYC).", "RPBE single point, with a search for lower electronic states, in the DFT code, 6 runs (127 to 146 atoms): 20 to 34 s each on one H100.", "r²SCAN single point, with a search for lower electronic states, in the DFT code (146 atoms): 46 s on one H200.", "PBEsol single point, with a search for lower electronic states, in the DFT code (146 atoms): 37 s on one H200.", "RPBE single point, with a search for lower electronic states, in the DFT code (146 atoms): 33 s on one H200.", "r²SCAN relaxations of forms, paths and saddles in the DFT code, 5 runs (127 to 128 atoms): 575 to 1,664 s each on 8 vCPUs (AMD EPYC 9755).", "r²SCAN single point, with a search for lower electronic states, in the DFT code (128 atoms): 387 s on 16 vCPUs (AMD EPYC).", "PBEsol single point, with a search for lower electronic states, in the DFT code (128 atoms): 217 s on 16 vCPUs (AMD EPYC).", "RPBE single point, with a search for lower electronic states, in the DFT code (128 atoms): 160 s on 16 vCPUs (AMD EPYC)."]}